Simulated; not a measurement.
{"formula": "Ba5Nb2O9(O2)", "space_group": "C2/c", "property": "lattice thermal conductivity", "of": {"temperature_K": 300}, "method": {"name": "harmonic phonons by finite displacements in r²SCAN", "program": "Our DFT code for the forces and phonopy 4.13 for the interpolation, with our own scripts for the force constants and sums", "known_error": "In our tests of r²SCAN, 11 of 136 crystals with a measured structure had an imaginary mode, and in 7 crystals whose lowest mode was at 20i to 73i cm⁻¹, VASP's lay within 9 cm⁻¹ of it."}, "notes": ["The remaining notes are on the crystal's structure and ground state.", "In a wide-gap oxide of Ti, V, Nb, Ta, Mo or W, the gap in r²SCAN is typically 0 to 15% below the measured edge of absorption, by our tests."], "caution": "Some of these results are doubtful; see the notes after them.", "values": {"conductivity_W_per_m_K": null}, "structure": {"cell": {"a": 6.077, "b": 10.46, "c": 18.371, "beta": 91.43}, "sites": [["Ba", "4e", 0, 0.163, 0.25], ["Ba", "8f", 0.0027, 0.4992, 0.3608], ["Ba", "8f", 0.0112, 0.1641, 0.4774], ["Nb", "8f", 0.0063, 0.1672, 0.6699], ["O", "4e", 0, 0.6853, 0.25], ["O", "8f", 0.027, 0.0064, 0.6235], ["O", "8f", 0.1056, 0.4635, 0.5009], ["O", "8f", 0.208, 0.2436, 0.8928], ["O", "8f", 0.2201, 0.0964, 0.7572], ["O", "8f", 0.2413, 0.2563, 0.3722]], "relaxed_in": "r²SCAN", "starting_structure": "a calculated one from the Alexandria database"}, "ground_state": {"method": "r²SCAN", "program": "our DFT code", "energy_above_hull_meV_per_atom": 0, "magnetic_order": "none"}, "notes_on_the_results": {"notes": ["No conductivity was calculated, since the Boltzmann equation needs every phonon to be real.", "There are imaginary modes at 2 of the 6 wavevectors that were calculated. The lowest calculated mode is 17i cm⁻¹ at Γ. It has 66% of its kinetic energy on O and 34% on Ba. O moves furthest. So the crystal would probably distort at 0 K, unless zero-point motion prevents it. Heat can make such a structure stable, which harmonic phonons can't show."]}, "run_times": {"this_property": ["Our DFT code, r²SCAN single point, 247 runs: from 19 s (36 atoms, 64 k-points) to 2.2 min (72 atoms, 32 k-points) on 16 vCPUs, summing to 3.9 h.", "Our DFT code, r²SCAN DFPT permittivity and Born charges with their ground state (36 atoms, 24 k-points, further k-points of its own for the field's response): 33 s on 16 vCPUs (AMD EPYC).", "phonopy, phonon spectrum and thermal properties from given force constants (36 atoms): 28 s on 4 vCPUs (Intel Xeon).", "phonopy, phonon density of states from given force constants (36 atoms): 6 s on 4 vCPUs (Intel Xeon).", "Together these used 63 vCPU-hours."]}}